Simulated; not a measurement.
{"formula": "La2Ni9Ga", "space_group": "Cmmm", "property": "magnetic moments under pressure", "method": {"name": "r²SCAN, from cells of slightly less and more volume with the shape and atoms relaxed, at 0 K", "program": "dft", "known_error": "In our tests of r²SCAN on three strongly magnetic metals, the net moment's fall with pressure was within 12% of the measured one in two of them, but three times too small in YFe₂, and in 29 crystals whose d ln m/d ln V was 1 or more, another meta-GGA found no magnetic order in half, and typically differed by a factor of two in the rest."}, "caution": "The crystal's structure or ground state is in some doubt; see the notes after the results.", "structure": {"cell": {"a": 5.017, "b": 8.56, "c": 7.974}, "sites": [["La", "4k", 0, 0, 0.2374], ["Ni", "2b", 0.5, 0, 0], ["Ni", "4e", 0.25, 0.25, 0], ["Ni", "4f", 0.25, 0.25, 0.5], ["Ni", "8n", 0, 0.3306, 0.2485], ["Ga", "2c", 0.5, 0, 0.5]], "relaxed_in": "r²SCAN", "starting_structure": "a guess, made by putting other elements into another crystal's structure, and relaxing or resizing it with learned potentials"}, "values": {"log_moment_slope_with_log_volume": 2.34, "hydrostatic_bulk_modulus_GPa": 142}, "ground_state": {"method": "r²SCAN", "program": "dft", "energy_above_hull_meV_per_atom": 5, "magnetic_order": "ferromagnetic"}, "notes_on_the_results": {"notes": ["With 2% less and more volume (steps of 0.02 in ln V), and the shape and atoms relaxed, in the same magnetic order, the pressure changes by +2.97 and −2.71 GPa, which is a bulk modulus of 142 GPa. Each 1% of volume changes a by 0.36%, b by 0.36% and c by 0.27%.", "The integral of the spin density's size, which is 0.24 μB per atom, changes by −4.63% when squeezed and by +4.71% when stretched, so d ln m/d ln V is 2.34. The net moment changes by −0.065 and +0.066 μB per formula unit.", "The remaining notes are on the crystal's structure and ground state.", "DFT often gives a metal weak moments that the real one lacks, so this one's may not be real."]}, "run_times": {"this_property": ["r²SCAN relaxation in a fixed cell, 6 runs (12 atoms, 480 k-points, spin-polarised): from 57 s (3 steps) to 2.2 min (4 steps) on 16 vCPUs (Intel Xeon), summing to 8.5 min."]}}